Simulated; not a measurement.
{"formula": "MnNb3S6", "space_group": "P6_322", "property": "magnetic moments under pressure", "method": {"name": "r²SCAN, from cells of slightly less and more volume with the shape and atoms relaxed, at 0 K", "program": "dft", "known_error": "In our tests of r²SCAN on three strongly magnetic metals, the net moment's fall with pressure was within 12% of the measured one in two of them, but three times too small in YFe₂, and in 29 crystals whose d ln m/d ln V was 1 or more, another meta-GGA found no magnetic order in half, and typically differed by a factor of two in the rest."}, "notes": ["The remaining notes are on the crystal's structure and ground state.", "Without a U, r²SCAN can turn an insulating sulfide or selenide with moments into a metal, as r²SCAN did GaV₄S₈ in our tests, though most such metals had no gap in HSE06 either.", "r²SCAN can give a metal moments that are too large, or that the real one lacks, and can choose the wrong order."], "values": {"log_moment_slope_with_log_volume": 0.37, "hydrostatic_bulk_modulus_GPa": 70.5}, "structure": {"cell": {"a": 5.822, "c": 12.567}, "sites": [["Mn", "2c", "1/3", "2/3", 0.25], ["Nb", "2a", 0, 0, 0], ["Nb", "4f", "1/3", "2/3", 0.5014], ["S", "12i", 0.0015, 0.3325, 0.6239]], "relaxed_in": "r²SCAN", "starting_structure": "a calculated one from the Materials Project"}, "ground_state": {"method": "r²SCAN", "program": "dft", "energy_above_hull_meV_per_atom": 0, "magnetic_order": "ferromagnetic"}, "notes_on_the_results": {"notes": ["With 2% less and more volume (steps of 0.02 in ln V), and the shape and atoms relaxed, in the same magnetic order, the pressure changes by +1.47 and −1.35 GPa, which is a bulk modulus of 70.5 GPa. Each 1% of volume changes a by 0.21% and c by 0.59%.", "The integral of the spin density's size, which is 0.51 μB per atom, changes by −0.79% when squeezed and by +0.69% when stretched, so d ln m/d ln V is 0.37. The net moment changes by −0.029 and +0.027 μB per formula unit."]}, "run_times": {"this_property": ["r²SCAN relaxation in a fixed cell, 5 runs (20 atoms, 324 k-points, spin-polarised): from 27 s (1 step) to 75 s (4 steps) on 16 vCPUs (AMD EPYC), summing to 4.4 min."]}}